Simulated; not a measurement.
{"step": "SiH4* + F* → SiH3* + HF*", "face": "HfSi(210)", "about": "Part of a network of reactions for the thermal atomic layer deposition of HfSi on itself. The slab was cut from the crystal at rev-vdW-DF2's lattice (a = 6.878, b = 3.778, c = 5.234 Å), and is 6.0 Å thick, with its lowest 42% of atoms held and Si outermost. In rev-vdW-DF2 it had the lowest surface energy of 39 endings of 9 low-index faces that aren't polar, each in its smallest cell, at chemical potentials midway between those of the film's equilibria with its two neighbouring solids. In rev-vdW-DF2's tests of this slab with Cl, CO and an adatom, a finer k-mesh than the energies' moved an energy of adsorption by up to 0.004 eV (0.2%), a wider cell (where the site was the same) by 0.009 eV (0.5%), and more held layers by 0.07 eV (4.1%), where the percentages are of those energies' mean size.", "method": "Plane-wave PAW DFT in our DFT code. rev-vdW-DF2 made the structures and vibrations, from starts that learned potentials proposed, and r²SCAN+rVV10, optB88-vdW and RPBE are single points on those structures. optB88-vdW is close kin to rev-vdW-DF2, so their agreement shows little, and RPBE has no dispersion, so it binds large fragments too weakly. A star marks what is adsorbed. Each fragment is alone in its cell on a clean face, where a film that grows is crowded and rough. Energies are electronic, with no zero-point energy unless they say so. The slab is Hf24Si24, with its lowest 20 atoms held, in a cell of 1.07 nm² by 22.5 Å, with a dipole correction. Its k-mesh is 2×2 shifted for structures and 3×3 for energies, which are extrapolated from a Gaussian smearing of 0.2 eV. Each energy had a search for lower electronic states. rev-vdW-DF2's also tested for a magnet, and the other methods have spin only where it found one. Wavenumbers are with the slab held still, so by the reduced mass the stretch of a bond to one of its atoms is too low, by up to about half where that atom is much the lighter. Reactants and products are each at their lowest found, and apart, from runs that aren't among those timed here. For a metal complex that any cycle doses, a whole silane, H2, O2, O3 and N2O, that is only among the forms in which it lands from the gas. Atoms count as bonded within 1.22 times the sum of their covalent radii plus 0.1 Å, and hollows of different stacking aren't told apart.", "search": "The learned potential PET-MAD began 36 scans and 80 guesses with the bonds half made, and refined the lowest, which it also tried at 24 other places. Another learned potential climbed from 32 copies of the lowest tops. DFT tried 4 of the lowest paths, and a lower one may exist. Moves between sites and conformers are taken to be faster than the step. One calculator jumped between all these structures, which is the likely cause of any warning on its trajectory's energy.", "known_errors": ["Against 15 barriers of small molecules on Ru, Rh, Ir and NiAl, derived from measurements (three are those of functionals that match molecular beams, one of them RPBE), the mean absolute error was 0.41 eV (46% of the mean size) in rev-vdW-DF2, 0.50 (55%) in r²SCAN+rVV10, 0.35 (39%) in optB88-vdW and 0.16 (18%) in RPBE. On average rev-vdW-DF2 put the 7 from the gas 0.56 eV (77%) too low, the 5 splittings on the surface 0.29 eV (31%) too low and the 3 recombinations 0.28 eV (22%) too high. In rev-vdW-DF2, 29 differences between them of over 0.2 eV (0.87 on average) were 58% off, and 86% had the right sign. So rev-vdW-DF2 missed our pass mark (0.2 eV and 25%, with differences under 50% off and 85% right in sign). RPBE met it. Trends between faces are barely tested. No measured case had a halogen, a precursor or a large ligand, or was on Mo or a silicide.", "A random 162 steps were searched again on PET-MAD alone, about three times as hard and from another seed. In rev-vdW-DF2 its top was over 0.1 eV lower (about 14% of a typical barrier) in 24, and that much higher in 11. Only 10 of the lower ones were converged saddles that lead to the products, and those were at most 0.5 eV lower.", "As a test of the program alone, VASP made r²SCAN+rVV10 single points on the same structures for 1099 steps of smaller fragments without spin. Its barriers differed from our DFT code's by a mean 0.004 eV (0.6% of their mean size), and by at most 0.03."], "outcome": "The top is a saddle that was converged on DFT's forces, with a negative curvature along its mode. DFT relaxations from its two sides gave the structures before and after it. Those could stop at 0.05 eV/Å, so either may be a shelf and no true minimum.", "reaction_energy_eV": {"rev-vdW-DF2": 1.33, "r²SCAN+rVV10": 1.32, "optB88-vdW": 1.48, "RPBE": 1.37, "range": "0.16 eV, 12% of their mean size (0.16 eV without RPBE)", "signs": "agree"}, "in_rev-vdW-DF2": {"apart": {"SiH4*": "Si to 2 Hf; H to 1 Hf (×2)", "F*": "F to 1 Hf", "HF*": "F to 1 Hf", "SiH3*": "Si to 2 Hf and 1 Si; H to 1 Hf (×2)"}, "along_the_path": {"before": {"eV_against_the_top_on_the_structures_mesh": -1.74, "parting_Si1–H3_Å": 1.65, "forming_H3–F6_Å": 3.07, "bonded": "Si to 2 Hf; H to 1 Hf (×2); F to 1 Hf"}, "top": {"eV_against_the_top_on_the_structures_mesh": 0.0, "parting_Si1–H3_Å": 2.35, "forming_H3–F6_Å": 1.17, "bonded": "Si to 2 Hf; H to 1 Hf; F to 1 Hf"}, "after": {"eV_against_the_top_on_the_structures_mesh": -0.08, "parting_Si1–H3_Å": 2.76, "forming_H3–F6_Å": 0.99, "bonded": "Si to 2 Hf; H to 1 Hf; F to 1 Hf"}}, "at_the_top": {"bonds_to_the_slab_Å": {"Si1–Hf(s)": [2.77, 2.94], "H5–Hf(s)": [2.02], "F6–Hf(s)": [2.18]}, "own_bonds_Å": {"Si1–H2": 1.51, "Si1–H4": 1.5, "Si1–H5": 1.64, "H3–F6": 1.17}, "bader_charge_e": -0.92, "bader_charges_e": {"Si1": 1.45, "H2": -0.65, "H3": 0.29, "H4": -0.65, "H5": -0.65, "F6": -0.71}, "work_function_eV": {"clean": 4.4, "with_it": 4.86}, "d_band_centre_of_the_bonded_atoms_when_clean_eV": 1.4, "largest_move_of_a_slab_atom_Å": 0.19, "wavenumbers_cm-1": "902i 94 115 156 174 243 369 426 466 541 607 776 819 914 1221 1487 2061 2082", "structure_Å": "Si1 0.00 0.00 1.68; H2 -0.09 1.32 2.41; H3 -2.30 0.25 1.25; H4 -0.09 -1.05 2.75; H5 1.63 0.00 1.62; F6 -3.35 0.41 1.73; Hf(s) -1.09 -0.41 -0.83; Hf(s) 2.14 -0.18 -0.33; Hf(s) -4.10 0.93 -0.25"}}, "run_times": ["a search for a fragment's poses with the learned potential PET-MAD (53 atoms): 121 s on 16 vCPUs (Intel Xeon).", "a search for a step's saddles with the learned potential PET-MAD (54 atoms): 1,992 s on 16 vCPUs (AMD EPYC).", "rev-vdW-DF2 search for a saddle and its ends in our DFT code, with the learned potential PET-MAD choosing the steps, 2 runs (54 atoms): 324 to 2,589 s each on 16 vCPUs (AMD EPYC, Intel Xeon).", "rev-vdW-DF2 relaxation of a slab in our DFT code (48 atoms): 69 s on 16 vCPUs (Intel Xeon).", "rev-vdW-DF2 single point on a slab in our DFT code, with a search for lower electronic states, 3 runs (48 to 54 atoms): 25 to 353 s each on 16 vCPUs (Intel Xeon).", "r²SCAN+rVV10 single point on a slab in our DFT code, with a search for lower electronic states, 2 runs (48 to 54 atoms): 90 to 334 s each on 16 vCPUs (AMD EPYC, Intel Xeon).", "optB88-vdW single point on a slab in our DFT code, with a search for lower electronic states, 2 runs (48 to 54 atoms): 35 to 50 s each on 16 vCPUs (AMD EPYC).", "RPBE single point on a slab in our DFT code, with a search for lower electronic states, 2 runs (48 to 54 atoms): 24 to 44 s each on 16 vCPUs (AMD EPYC).", "searches for saddles and their ends with a learned potential, and not DFT (54 atoms): 18 s on one shared H100.", "rev-vdW-DF2 force constants of an adsorbate by finite differences in our DFT code (54 atoms): 300 s on 16 vCPUs (AMD EPYC)."]}